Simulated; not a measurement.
{"formula": "LaCu3Rh4O12", "space_group": "Im-3", "property": "optical response and colour of a metal", "method": {"name": "r²SCAN+U (U = 3 eV on Cu)", "program": "dft", "known_error": "In our tests on 21 metals, its reflectance near 633 nm missed the measured one by 4 percentage points in the median, but by 19 to 28 in copper, TiN and AuAl₂, and in an earlier test by 38 in VN."}, "notes": ["The spectrum is that of independent particles, without local fields or spin–orbit coupling. The free electrons' damping isn't calculated, but taken as 0.1 eV. The transitions between bands are smeared by 0.1 eV, and their lifetimes, which would smooth peaks and dips, are left out.", "A reflectance is a flat surface's at normal incidence, and the colour is that of its mirror reflection in daylight. They and ε are means over polarisations. The film is free-standing and has that mean ε, and the sunlight is AM1.5G. The sphere is far smaller than the wavelength, and a value for a range is a mean over photon energy.", "These are the figures of the magnetic order that is given, and can change much with that order. The plasma energy and colour can be far off if the moments are false. r²SCAN+U misplaces the f levels of La, so the transitions from or to them are unreliable.", "The lowest plasmon is taken as the first energy at which ε₁ rises through zero with an ε₂ under 2, or under 5 if that zero is sharp. The strongest peak of energy loss can lie far higher. Over 8 eV ε₁ often grazes zero, so the plasmon can be many eV wide, and another zero could have counted. Its energy hasn't been tested against measurement.", "The remaining notes are on the crystal's structure and ground state.", "r²SCAN+U can choose the wrong magnetic order, or give one to a crystal that really has none."], "caution": "The crystal's structure or ground state is in some doubt; see the notes after the results.", "structure": {"cell": {"a": 7.486}, "sites": [["La", "2a", 0, 0, 0], ["Cu", "6b", 0, 0.5, 0.5], ["Rh", "8c", 0.25, 0.25, 0.25], ["O", "24g", 0, 0.174, 0.3062]], "relaxed_in": "r²SCAN+U (U = 3 eV on Cu)", "starting_structure": "a calculated one from the Alexandria database"}, "values": {"unscreened_plasma_energy_of_free_electrons_eV": 1.56, "lowest_plasmon_eV": 23.5, "interband_onset_eV": null, "reflectance_percent": {"450 nm": 38, "550 nm": 38, "633 nm": 36, "650 nm": 36}, "permittivity_at_633_nm": {"ε1": 14, "ε2": 7.1}, "interband_ε2": {"0.5 eV": 17, "0.75 eV": 8.9, "1 eV": 3.7, "1.25 eV": 1.9, "1.5 eV": 1.0, "2 eV": 7.6, "3 eV": 8.2, "5 eV": 5.9}, "colour_CIELAB": {"L*": 68, "a*": -3, "b*": 1, "C*": 3}, "sunlight_absorbed_by_an_opaque_piece_percent": 68, "daylight_through_a_10_nm_film_percent": 37, "absorption_of_a_small_sphere_in_water_um2_per_um3": {"400 to 700 nm": 12, "700 to 1350 nm": 3.0}, "mean_interband_ε2_from_800_to_2500_nm": 5.8}, "ground_state": {"method": "r²SCAN+U", "program": "dft", "energy_above_hull_meV_per_atom": 8, "magnetic_order": "ferromagnetic", "kind_of_order_is_decided_in_this_method": false}, "notes_on_the_results": {"notes": ["The mean ε₁ first rises through zero at 0.38 eV, but with an ε₂ of 19 that is too damped to count as a plasmon. The lowest zero that is sharp, or has little loss, is the plasmon at 23.50 eV.", "Up to 8 eV, the mean ε₂ of the transitions between bands has local peaks of 12 at 2.5 eV, 8.7 at 4.4 eV and 5.1 at 6.6 eV. It is already over 1 at 0.3 eV, the lowest energy that is looked at, so no onset is given. A clear window, in which it stays under 1 just above the plasmon, is looked for only where the plasmon lies under 5 eV.", "Between 0.5 and 5 eV, a small sphere of it in water absorbs with its most prominent peak at 0.84 eV, where its cross-section for each volume is 10 μm² per μm³ and ε is 0.54 + 6.3i. By 5 eV that cross-section has risen further, to 56. The sphere's plasmon needs ε₁ near −3.5 and a small ε₂.", "The remaining notes are on the crystal's structure and ground state.", "The magnetic order is undecided, since the lowest states are too close to rank with confidence.", "The Rh ions lie on a symmetry axis and, by a rough count from the net moment, may have their d level partly filled, and no run started from a Jahn–Teller distortion that alternates from ion to ion. So r²SCAN+U could have missed a gap that needs such a distortion, or an order of the orbitals or charges.", "The ground state's Fermi level lies about 0.6 eV below a gap of about 0.3 eV, with 3 holes between them for every 20 atoms.", "The crystal comes out as a metal with its U, which suits insulators: a U favours moments, and an order of charges or orbitals that would open a gap can be missed.", "The ground state leaves out spin–orbit coupling, which is strong on Rh, and can change or remove the moments, and with them the order and any gap."]}, "run_times": {"this_property": ["r²SCAN+U single point with independent-particle optics (20 atoms, 8×8×8 k-mesh, 209 bands, k·p interpolation between the k-points, spin-polarised): 82 s on 16 vCPUs (AMD EPYC)."]}}